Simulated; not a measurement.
{"formula": "Zr3TiO8", "space_group": "I-42m", "property": "quasiparticle band gap", "method": {"name": "G₀W₀ from r²SCAN with the DFT code's correction for the incomplete basis, without phonons or spin–orbit coupling, but for the values that name the coupling", "program": "The DFT code, with the basis correction from", "known_error": "In our tests on 28 compounds of Ti, V or Cr, G₀W₀ from r²SCAN with the basis correction and the self-energy's diagonal alone missed 9 measured band gaps by 0.3 eV on average (by 6% in the median) and by 0.9 at worst, and was too wide in 7 and too narrow in 2. It lay from 0.27 eV below to 2.61 eV above the 19 measured optical gaps, which excitons can lower, and differed from them by 32% in the median. Spin–orbit coupling was included in 24 of those tests."}, "notes": ["For the gap with spin–orbit coupling, each band edge is moved as the coupling moves it in r²SCAN.", "Excitons absorb light below this gap: by some tens of meV in a covalent semiconductor, by up to several tenths of an eV in an oxide, and by 1 to 4 eV where molecular ions or separate groups, such as NO₂⁻ or VO₄³⁻, hold them.", "Coordinates of k are in the reciprocal axes of the conventional cell."], "values": {"band_gap_eV": 5.31, "gap_type": "indirect", "valence_top_at": "zone-boundary point k = (0, 0, 1)", "conduction_bottom_at": "zone-boundary point k = (0.5, 0.5, 0)", "least_direct_gap_eV": 5.39, "least_direct_gap_at": "zone-boundary point k = (0, 0, 1)", "numerical_error_eV": 0.25, "quasiparticle_weight_at_valence_top": 0.76, "quasiparticle_weight_at_conduction_bottom": 0.75, "gap_between_the_same_states_in_r²SCAN_eV": 3.88, "gap_between_the_same_states_with_bare_exchange_eV": 16.6, "band_gap_with_spin_orbit_eV": 5.3, "least_direct_gap_with_spin_orbit_eV": 5.39}, "structure": {"cell": {"a": 5.041, "c": 10.462}, "sites": [["Zr", "2a", 0, 0, 0], ["Zr", "4d", 0, 0.5, 0.25], ["Ti", "2b", 0, 0, 0.5], ["O", "8i", 0.2073, 0.2073, 0.1572], ["O", "8i", 0.2222, 0.2222, 0.4085]], "relaxed_in": "r²SCAN", "starting_structure": "a calculated one from the Materials Project"}, "ground_state": {"method": "r²SCAN", "program": "dft", "energy_above_hull_meV_per_atom": 22, "band_gap_eV": 3.88, "magnetic_order": "none"}, "notes_on_the_results": {"notes": ["On 32 k-points, with the screening and the empty bands cut off at 100 eV, G₀W₀'s gap is an unconverged 5.39 eV between the final edge states. Extrapolating the mesh, from 16 and 32 points, changes that by −0.01 eV. The DFT code's own correction for the incomplete basis, taken from two further runs on that finer mesh, one without it and one with it and with the program's own choice of bands and screening cutoff, changes it by −0.07 eV. The numerical error is about ±0.25 eV, mostly from the basis. The basis's share of that error isn't measured for this crystal, but is taken as 40% of the correction, and at least 0.25 eV.", "The compact d levels of Ti converge very slowly with the basis in GW, so where they form a band edge, the gap rests on the DFT code's correction for that basis, and may be off by a few tenths of an eV. Its accuracy isn't established for Ti, where the error may be larger.", "Spin–orbit coupling changes r²SCAN's gap by under 0.02 eV.", "As is usual, this G₀W₀ takes only the self-energy's diagonal, and linearises the quasiparticle equation. The weights Z are from the runs without the basis correction.", "The DFT code gives the quasiparticle levels and their correction for the basis, and our own scripts extrapolate them in k-points and interpolate them onto a denser mesh of k-points."]}, "run_times": {"this_property": ["G₀W₀@r²SCAN quasiparticle energies with their ground state, 2 runs (12 atoms, 350 bands, 100 eV screening cutoff): 17 s (16 k-points) and 33 s (32 k-points) on 4 vCPUs (Intel Xeon).", "r²SCAN single point with band energies (12 atoms, 75 k-points, bands at 6 k-points): 6 s on 4 vCPUs (Intel Xeon).", "G₀W₀@r²SCAN quasiparticle energies without the basis correction, with their ground state (12 atoms, 32 k-points, 350 bands, 100 eV screening cutoff): 26 s on 4 vCPUs (Intel Xeon).", "G₀W₀@r²SCAN quasiparticle energies with the basis correction, with their ground state (12 atoms, 32 k-points, 272 bands, 101 eV screening cutoff): 31 s on 4 vCPUs (Intel Xeon).", "r²SCAN+SOC single point with band energies (12 atoms, 75 k-points, with a search for the band edges over many further k-points): 14 s on 16 vCPUs (Intel Xeon).", "Together these used 11 vCPU-minutes."]}}